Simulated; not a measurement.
{"formula": "C17H17O5P", "space_group": "P2_1", "property": "band gap", "method": {"name": "HSE06, without phonons or spin–orbit coupling, but for the values that name the coupling", "program": "dft", "known_error": ""}, "notes": ["HSE06's band edges were sought on its k-mesh, at points where the ground state's bands lie at or near their edges, and where its own levels pointed to a narrower gap. So a place that symmetry doesn't fix is usually taken from those bands, and is only rough.", "Coordinates of k are in the reciprocal axes of the conventional cell."], "structure": {"cell": {"a": 10.508, "b": 7.091, "c": 10.513, "beta": 104.83}, "sites": [["C", "2a", -0.0013, 0, 0.1122], ["C", "2a", 0.0893, 0.4295, 0.2957], ["C", "2a", 0.2426, 0.234, 0.8383], ["C", "2a", 0.2674, 0.0178, 0.4404], ["C", "2a", 0.2665, 0.0518, 0.5701], ["C", "2a", 0.2988, 0.7681, 0.0264], ["C", "2a", 0.3022, 0.2576, 0.9821], ["C", "2a", 0.322, 0.7712, 0.902], ["C", "2a", 0.3322, 0.1409, 0.375], ["C", "2a", 0.3343, 0.2075, 0.6367], ["C", "2a", 0.3419, 0.2371, 0.7754], ["C", "2a", 0.3977, 0.2979, 0.4401], ["C", "2a", 0.4007, 0.3296, 0.5709], ["C", "2a", 0.4026, 0.7598, 0.1407], ["C", "2a", 0.4471, 0.2674, 0.9987], ["C", "2a", 0.4514, 0.7712, 0.8886], ["C", "2a", 0.4701, 0.2602, 0.8736], ["H", "2a", 0.0604, 0.5194, 0.9882], ["H", "2a", 0.0443, 0.5762, 0.8186], ["H", "2a", 0.0723, 0.709, 0.5241], ["H", "2a", 0.0752, 0.2955, 0.3402], ["H", "2a", 0.0983, 0.0504, 0.1208], ["H", "2a", 0.1012, 0.5277, 0.6061], ["H", "2a", 0.1402, 0.5265, 0.3726], ["H", "2a", 0.1441, 0.4105, 0.2217], ["H", "2a", 0.1984, 0.7693, 0.0355], ["H", "2a", 0.2155, 0.8958, 0.3904], ["H", "2a", 0.2169, 0.9543, 0.6207], ["H", "2a", 0.2403, 0.7717, 0.8148], ["H", "2a", 0.3296, 0.1178, 0.2725], ["H", "2a", 0.3825, 0.7506, 0.2366], ["H", "2a", 0.4468, 0.3962, 0.3893], ["H", "2a", 0.4506, 0.4524, 0.6213], ["H", "2a", 0.4706, 0.7724, 0.792], ["P", "2a", 0.0723, 0.2145, 0.7632], ["O", "2a", -0.0053, 0.2998, 0.8603], ["O", "2a", 0.0335, 0.2998, 0.6299], ["O", "2a", 0.0416, -0.0014, 0.7686], ["O", "2a", 0.1329, 0.656, 0.6017], ["O", "2a", 0.2458, 0.2683, 0.0695]], "relaxed_in": "r²SCAN+rVV10", "starting_structure": "a measured one from the Crystallography Open Database"}, "values": {"band_gap_eV": 2.85, "gap_type": "indirect, but nearly direct", "valence_top_at": "zone-boundary point k = (0.5, 0, 0)", "conduction_bottom_at": "near k = (0.5, 0.24, −0.5)", "least_direct_gap_eV": 2.88, "least_direct_gap_at": "zone-boundary point k = (0.5, 0, 0)", "band_gap_with_spin_orbit_eV": 2.85}, "ground_state": {"method": "r²SCAN+rVV10", "program": "dft", "energy_above_hull_meV_per_atom": 202, "band_gap_eV": 2.11, "magnetic_order": "none"}, "notes_on_the_results": {"notes": ["Spin–orbit coupling doesn't change the gap in r²SCAN on this structure, and so is taken not to change HSE06's.", "The remaining notes are on the crystal's structure and ground state.", "Its volume ends 8% smaller than in the measured structure from which it began. The calculation leaves out thermal and zero-point expansion."]}, "run_times": {"this_property": ["HSE06 single point with band energies (80 atoms, 18 k-points, bands at 7 k-points): 1.8 min on 32 vCPUs (Intel Xeon).", "r²SCAN single point, 2 runs (80 atoms): 11 s (18 k-points) and 44 s (54 k-points) on 16 vCPUs.", "r²SCAN single point with band energies, 2 runs (80 atoms, 18 k-points): 66 s (bands at 52 k-points) and 85 s (bands at 31 k-points) on 16 vCPUs (Intel Xeon).", "r²SCAN+SOC single point with band energies (80 atoms, 18 k-points, with a search for the band edges over many further k-points): 6.6 min on 16 vCPUs (Intel Xeon).", "Together these used 3.6 vCPU-hours.", "Of these, the runs added for a study of the band edges with spin–orbit coupling (methods run: r²SCAN, r²SCAN+SOC) used 2.7 vCPU-hours.", "A calculation may also rest on runs that weren't added for it."]}}